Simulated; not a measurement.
{"formula": "Pd5Pt3", "space_group": "I-4m2", "property": "band gap", "method": {"name": "HSE06, without phonons or spin–orbit coupling", "program": "dft", "known_error": "In our tests HSE06 closed several narrow gaps, of up to 0.3 eV, and an optical one of 0.75 eV. A zero can also be false where the real crystal has a lower symmetry."}, "notes": ["The remaining notes are on the crystal's structure and ground state.", "The magnetic orders were compared without spin–orbit coupling, which is strong on Pt, and can change which is lowest."], "caution": "The crystal's structure or ground state is in some doubt; see the notes after the results.", "values": {"band_gap_eV": 0.0}, "structure": {"cell": {"a": 3.925, "c": 15.618}, "sites": [["Pd", "2a", 0, 0, 0], ["Pd", "4e", 0, 0, 0.2508], ["Pd", "4f", 0, 0.5, 0.1244], ["Pt", "2b", 0, 0, 0.5], ["Pt", "4f", 0, 0.5, 0.6255]], "relaxed_in": "r²SCAN", "starting_structure": "a calculated one from the Alexandria database"}, "ground_state": {"method": "r²SCAN", "program": "dft", "energy_above_hull_meV_per_atom": 10, "band_gap_eV": 0.0, "band_gap_with_spin_orbit_eV": 0.0, "magnetic_order": "ferromagnetic", "kind_of_order_is_decided_in_this_method": false}, "notes_on_the_results": {"notes": ["Neither spin has a gap at the Fermi level in HSE06.", "The remaining notes are on the crystal's structure and ground state.", "The crystal lies 10 meV per atom above another structure of this formula, one from Alexandria in space group R-3m.", "The magnetic order is undecided, since the lowest states are too close to rank with confidence. DFT often gives a metal weak moments that the real one lacks, so this one's may not be real.", "Spin–orbit coupling takes the ground state's largest spin moment from 0.38 to 0.18 μB."]}, "run_times": {"this_property": ["HSE06 single point with band energies (8 atoms, 147 k-points, bands at 11 k-points, spin-polarised): 73 s on 16 vCPUs (AMD EPYC).", "HSE06 single point (8 atoms, 147 k-points, spin-polarised): 35 s on 16 vCPUs (AMD EPYC).", "Together these used 29 vCPU-minutes."]}}